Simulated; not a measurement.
{"formula": "SrZrSi2O7", "space_group": "P2_1/c", "property": "relaxed structure and formation energy", "method": {"name": "r²SCAN", "program": "dft", "known_error": "On oxides and halides in our tests, it missed measured formation enthalpies by 0.07 eV per atom and volumes by 1% on average. Its competing phases and elements may have used any of our builds. Put on one zero, their energies agreed within 0.13 meV per atom in nine of ten, but about one magnetic run in fifty ended in another state."}, "notes": ["A learned potential took the relaxation's first steps, and DFT finished it. No distortion of lower symmetry was looked for, except any that an order of spins or orbitals brings, so the crystal may be unstable against one.", "The hull is built from a list of measured and predicted phases of these elements, in the same method. Most of those were relaxed by a learned potential and then loosely by DFT, which in a few left the potential's cell as it was.", "In our tests the cohesive energies of 22 transition metals missed by 0.4 eV per atom on average, and a compound carries its elements' errors in proportion.", "A label such as Si1 counts that element's sites, in the structure's order.", "Our list of phases has no other structure of this formula, so none was compared.", "The gap in r²SCAN is typically 20 to 30% too narrow, by our tests."], "structure": {"cell": {"a": 7.782, "b": 8.085, "c": 10.087, "beta": 111.87}, "sites": [["Sr", "4e", 0.2168, 0.0181, 0.2052], ["Zr", "4e", 0.2437, 0.0112, 0.7543], ["Si", "4e", 0.1754, 0.7139, 0.9599], ["Si", "4e", 0.4353, 0.2477, 0.5421], ["O", "4e", 0.0251, 0.5921, 0.8498], ["O", "4e", 0.1317, 0.5944, 0.406], ["O", "4e", 0.196, 0.7053, 0.1251], ["O", "4e", 0.3103, 0.2301, 0.8752], ["O", "4e", 0.3285, 0.1345, 0.6176], ["O", "4e", 0.3678, 0.6553, 0.9384], ["O", "4e", 0.4884, 0.079, 0.1296]], "relaxed_in": "r²SCAN", "before_relaxation": {"source": "a measured one from the Crystallography Open Database", "space_group": "P2_1/c", "cell": {"a": 7.762, "b": 8.071, "c": 10.056, "beta": 111.9}, "sites": [["Sr", "4e", 0.2175, 0.0183, 0.2055], ["Zr", "4e", 0.2403, 0.011, 0.754], ["Si", "4e", 0.1737, 0.7136, 0.9605], ["Si", "4e", 0.435, 0.2484, 0.5423], ["O", "4e", 0.0257, 0.5915, 0.8492], ["O", "4e", 0.1331, 0.5956, 0.4064], ["O", "4e", 0.1943, 0.705, 0.1239], ["O", "4e", 0.3082, 0.2311, 0.875], ["O", "4e", 0.3302, 0.1344, 0.6191], ["O", "4e", 0.3675, 0.6539, 0.939], ["O", "4e", 0.4885, 0.0786, 0.1305]]}}, "values": {"formation_energy_eV_per_atom": -3.345, "energy_above_hull_meV_per_atom": 9, "cohesive_energy_eV_per_atom": 6.68, "band_gap_eV": 5.53, "gap_is_direct": false, "least_direct_gap_eV": 5.54, "density_g_per_cm3": 3.91, "volume_Å3_per_atom": 13.39, "magnetic_order": "none", "dimensions_of_bonding": 3, "is_polar": false, "nearest_neighbours_Å": {"Si–O": 1.61, "Zr–O": 2.0, "Sr–O": 2.55}, "neighbours": {"Sr": "8 O (6 at 2.55 to 2.64 and 2 at 2.98 to 3.16 Å) [2 more O at 3.54 to 3.61 Å]", "Zr": "6 O at 2.00 to 2.20 Å [ZrO₆ octahedron, angles 84 to 95°]", "Si1 and Si2": "4 O at 1.61 to 1.66 Å [SiO₄ tetrahedron, angles 101 to 117°]", "O1, O3, O4 and O7": "1 Si at 1.61 to 1.63 Å, 1 Zr at 2.07 to 2.13 Å (Si–O–Zr 126 to 152°) and 1 Sr at 2.55 to 2.64 Å", "O2": "1 Si at 1.64 Å, 1 Zr at 2.20 Å (Si–O–Zr 121°) and 2 Sr at 2.59 and 2.98 Å", "O5": "1 Si at 1.61 Å, 1 Zr at 2.00 Å (Si–O–Zr 166°) and 1 Sr at 3.16 Å", "O6": "2 Si at 1.65 and 1.66 Å (134° apart) and 1 Sr at 2.61 Å"}, "shortest_distances_of_other_pairs_Å": {"Si–Si": 3.05, "Sr–Si": 3.29, "Zr–Si": 3.34, "Sr–Zr": 3.76}, "lowest_mixture_of_other_formulas": [{"formula": "ZrSiO4", "space_group": "I4_1/amd", "share_of_atoms": 0.545, "formation_energy_eV_per_atom": -3.422, "structure_is_from": "the Materials Project"}, {"formula": "SrSiO3", "space_group": "C2/c", "share_of_atoms": 0.455, "formation_energy_eV_per_atom": -3.271, "structure_is_from": "the Materials Project"}], "energy_above_that_mixture_meV_per_atom": 9}, "measured": ["Measured at 295 K: a = 7.762 Å, b = 8.071 Å, c = 10.056 Å and β = 111.90° (Huntelaar et al., Acta Crystallographica C, 1994; COD 2009819). The relaxed volume is 0.8% larger. In the measured cell, the relaxed fractional coordinates put every atom within 0.03 Å of its measured place.", "Measured: volume 13.28 Å³/atom (295 K, diffraction)."], "notes_on_the_results": {"notes": ["Through its 8 O, Sr shares edges with 1 Sr, 2 Zr and 3 Si, and corners with 3 Zr and 3 Si. Through its 6 O, Zr shares edges with 2 Sr, and corners with 3 Sr and 6 Si. Through its 4 O, Si1 shares edges with 2 Sr, and corners with 1 Sr, 3 Zr and 1 Si (Si–O–Si 134°). Through its 4 O, Si2 shares an edge with 1 Sr, and corners with 2 Sr, 3 Zr and 1 Si (Si–O–Si 134°).", "The formation energy is relative to fcc Sr (ferromagnetic in r²SCAN, unlike the real metal; the moments lower that metal by about 8 meV per Sr atom), ω-Zr (lower in r²SCAN than its usual form), diamond Si and O₂ molecules.", "The relaxed crystal is itself among the listed phases, one from the Materials Project, and the Materials Project or the COD lists a sample in its space group.", "No moments survive from a start with parallel spins.", "The band gap is indirect, from Γ to the zone-boundary point k = (0.5, 0, 0). The least direct gap lies at the zone-boundary point k = (0.5, 0, 0). Here k is in the reciprocal axes of the conventional cell."]}, "run_times": {"relaxation_and_ground_state": ["The learned potential PET-MAD, first guess at the structure, which DFT may not use (44 atoms): 16 s on 4 vCPUs (AMD EPYC).", "r²SCAN single point, 2 runs (44 atoms): 16 s (3×3×3 k-mesh, spin-polarised) and 19 s (72 k-points) on 16 vCPUs (AMD EPYC).", "r²SCAN relaxation (44 atoms, 3×3×3 k-mesh, 6 steps): 24 s on 16 vCPUs (AMD EPYC).", "r²SCAN single point with band energies, 2 runs (44 atoms, 3×3×3 k-mesh): 18 s (bands at 25 k-points) and 27 s (bands at 52 k-points) on 16 vCPUs (AMD EPYC).", "Together these used 29 vCPU-minutes."]}}